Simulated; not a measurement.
{"material": "amorphous SiO₂/largely crystalline HfO₂ with an oxide layer of 50% Ga and 50% Gd", "family": "dipole layers between amorphous silica and largely crystalline hafnia", "design": {"dopant": "Ga", "codopant": "Gd", "share": 50}, "added_cations_1e14_per_cm2": {"Ga": 3.63, "Gd": 3.63}, "method": "Learned potentials made this structure. NEP89 quenched the two films, and PET-MAD relaxed them, and then, with every mass set to 25 u, melted the middle of the stack at 5000 K, held it at 3200 K for 4.5 ps, cooled it to 1400 K in 9 ps and then to 100 K, and relaxed it. r²SCAN in VASP at 420 eV (PAW, Γ point, dipole correction) then relaxed it for up to 12 steps, towards 0.12 eV/Å. Atoms tagged 0 stayed where the potentials put them, and those tagged 2 moved as one body. A threshold shift is the vacuum step of a blank, which is the same stack with a layer of HfO₂, less this stack's. The learned potential is poor for open 4f shells, so it melted Y in place of Gd, and only the DFT relaxation tells the two apart. There Gd is trivalent, with its 4f electrons held in the core, so their levels are left out of the gap. Our DFT code has no PAW file of Eu, Gd or Yb with 4f in the core, so VASP calculated these cells. The undoped ones are our DFT code's.", "check_against_measurements": "This method missed its check: for six elements, differences between mean shifts were 0.32 V off, where 0.25 was allowed and predicting no change gives 0.44. That supports a large change's direction, and not its size. The other quantities are unchecked. No measured shift was compared for Ga. Measured with Gd alone, in other stacks: about −0.35 V from a cap of unknown dose, though +0.11 V without the gate's silicon overlayer (Caraveo-Frescas et al., Applied Physics Letters, 2012).", "limits": "There is no silicon channel, gate metal or fixed charge, and the layer was put at the interface by hand. The potentials have no explicit long-range electrostatics. PET-MAD's energies favour large dipoles more than r²SCAN's do, so it probably exaggerates differences between layers. The slab's free faces can set its gap. The melt's height is fixed by an assumed volume for each oxide, which the added thickness mostly repeats.", "note": "This is one small glass. Its step scatters from glass to glass by 0.6 to 1.2 V, depending on the layer, so only the mean of many is a prediction. A state's shares are of its weight inside VASP's PAW spheres, and another division would give other shares.", "zero_of_the_shifts": "The blank only adds HfO₂ to HfO₂, which should shift nothing, yet its vacuum step lies 0.26 ± 0.05 V from that of the stack with no layer, for an unknown cause. So the zero of these shifts is unsure by about that much, and those from the blank were mostly more negative than the measured ones. This layer's mean shift is negative from the blank and positive from the stack with no layer, so the calculation doesn't show which way it moves a threshold.", "threshold_shift_of_all_cells_V": {"mean": -0.247, "standard_error": 0.072, "cells": 127, "mean_from_the_stack_with_no_layer": 0.017}, "r2SCAN": {"vacuum_step_hafnia_less_silica_eV": 0.061, "slab_gap_eV": 3.341, "highest_filled_state_shares": {"O": 0.94, "Si": 0.0, "Hf": 0.06, "Gd": 0.0, "Ga": 0.0}, "lowest_empty_state_shares": {"O": 0.32, "Si": 0.05, "Hf": 0.34, "Gd": 0.14, "Ga": 0.15}, "threshold_shift_V": -1.484, "largest_force_left_eV_per_angstrom": 0.116, "dopants": {"Ga": {"effective_coordination_number": 4.23, "oxygen_bond_angstrom": 1.879, "share_of_its_oxygens_on_Si": 0.31, "share_of_its_oxygens_on_Hf": 0.46}, "Gd": {"effective_coordination_number": 4.71, "oxygen_bond_angstrom": 2.27, "share_of_its_oxygens_on_Si": 0.4, "share_of_its_oxygens_on_Hf": 0.55}}, "Si_O_Si_bridges": 44, "oxygens_on_one_Si": 8, "O_O_bonds": 0}, "structure_from_the_learned_potentials": {"cell_angstrom": [10.5, 10.5, 29.0], "elements": "O O Si O O O O O O Si Si O Si Si Si O O O Si O O O Si O O O Si Si O O Si O O O Si O Si O O Si O O O O O Si O Si O Si Si O O Si Si Si O O O O O Si O O O O Si Si O O O O Hf Hf O Hf O O Hf O Hf O O Hf Hf O Hf O Hf O O O O O O Hf O O O O O Hf O Hf O O Hf Hf O O Hf O O O O O O O O O Hf O O O O Hf O O Hf Hf Hf O O Hf O Hf Hf O O O O O Hf O Gd Ga O O Gd Gd O Ga O O O O O O Gd Ga O O O Ga", "tags": "10000100011111010100010000011110100100011101110110011100100100010010101011121212111122212122221111112211112121212221212212112212111122222222112211111111111111111111", "positions_angstrom": [[5.227, 4.566, 10.216], [2.27, 1.735, 8.446], [4.449, 5.534, 6.248], [8.019, 7.15, 5.256], [8.524, 3.012, 6.48], [10.029, 5.131, 10.508], [5.318, 6.712, 5.507], [0.569, 9.319, 8.696], [6.514, 10.289, 7.746], [2.886, 0.741, 9.598], [0.587, 8.057, 12.328], [6.0, 8.403, 9.866], [0.838, 5.712, 14.254], [1.186, 1.788, 11.6], [6.81, 8.898, 8.563], [8.248, 2.26, 13.301], [5.598, 1.404, 5.883], [8.33, 9.07, 9.182], [6.651, 0.181, 6.148], [6.735, 7.722, 7.453], [9.37, 0.597, 7.899], [7.281, 8.212, 12.424], [8.494, 4.187, 7.593], [1.124, 5.967, 8.371], [9.398, 8.479, 6.946], [2.342, 7.92, 7.224], [1.857, 1.486, 6.858], [9.488, 3.611, 10.239], [4.217, 1.075, 10.444], [0.115, 6.802, 13.3], [7.233, 2.836, 12.212], [7.057, 4.287, 8.293], [6.444, 4.274, 12.511], [2.818, 5.676, 6.154], [5.484, 4.293, 8.638], [3.884, 4.858, 12.518], [4.62, 2.615, 6.381], [8.17, 0.663, 5.711], [8.886, 5.684, 7.176], [5.984, 8.262, 11.473], [0.909, 1.167, 13.068], [5.1, 9.544, 11.947], [1.88, 10.378, 6.626], [2.154, 8.52, 12.804], [10.431, 2.492, 10.918], [0.824, 6.009, 10.011], [4.791, 5.529, 7.843], [2.422, 4.402, 12.009], [10.181, 9.328, 12.608], [1.972, 9.331, 7.859], [1.638, 6.504, 6.905], [8.019, 3.245, 10.815], [1.438, 4.57, 13.28], [5.296, 5.11, 11.738], [9.27, 1.555, 6.576], [6.573, 7.714, 5.834], [0.667, 7.443, 10.786], [0.367, 1.914, 6.299], [4.869, 4.063, 5.648], [6.098, 1.643, 12.039], [4.868, 2.918, 7.982], [9.285, 6.987, 6.294], [3.149, 9.836, 8.851], [5.253, 6.79, 11.857], [9.59, 3.572, 8.621], [6.321, 9.27, 5.361], [4.809, 0.669, 11.915], [9.541, 9.507, 8.202], [1.727, 0.539, 10.731], [3.066, 2.214, 6.061], [2.11, 5.296, 10.711], [0.346, 6.641, 5.903], [4.874, 6.947, 19.299], [6.53, 2.198, 17.417], [10.21, 0.888, 20.068], [3.126, 0.824, 22.207], [4.286, 10.056, 17.495], [8.376, 9.915, 21.728], [4.717, 10.397, 19.531], [6.624, 7.51, 23.742], [1.384, 1.777, 19.1], [0.007, 5.106, 15.519], [10.097, 5.882, 20.125], [5.957, 9.076, 16.963], [10.125, 6.071, 22.218], [3.122, 4.697, 23.692], [8.379, 3.406, 23.315], [2.837, 0.592, 20.076], [4.877, 8.658, 23.312], [6.693, 0.55, 20.059], [1.377, 7.187, 21.926], [4.874, 1.942, 21.922], [4.876, 7.189, 21.924], [3.124, 9.948, 23.675], [9.744, 8.744, 19.766], [8.509, 10.485, 19.399], [8.367, 1.539, 18.026], [10.21, 1.099, 15.801], [5.148, 5.006, 18.24], [5.856, 8.796, 19.053], [10.124, 7.509, 23.741], [3.126, 6.07, 22.218], [2.594, 3.315, 19.675], [1.444, 5.053, 19.6], [7.431, 7.025, 15.702], [0.219, 3.42, 18.616], [6.625, 6.074, 22.216], [3.72, 3.593, 17.993], [10.13, 2.257, 23.735], [2.163, 5.065, 17.628], [8.376, 8.661, 23.313], [9.378, 6.618, 17.585], [8.381, 4.666, 21.736], [1.38, 1.941, 21.916], [1.371, 9.913, 21.728], [6.782, 6.5, 19.965], [6.628, 9.953, 23.684], [3.191, 5.965, 20.111], [4.881, 9.914, 21.729], [10.13, 4.699, 23.693], [1.505, 9.045, 19.722], [3.126, 2.254, 23.742], [5.172, 7.203, 17.25], [1.329, 7.278, 18.704], [4.871, 4.663, 21.736], [4.875, 3.406, 23.317], [7.526, 3.887, 16.722], [6.626, 4.7, 23.686], [6.1, 5.465, 16.427], [8.7, 7.087, 19.446], [0.9, 6.579, 16.914], [2.441, 2.039, 17.306], [8.374, 7.19, 21.924], [10.128, 0.822, 22.209], [6.626, 2.26, 23.738], [1.376, 8.657, 23.313], [6.626, 0.824, 22.21], [3.128, 7.507, 23.744], [10.125, 9.951, 23.684], [8.377, 1.941, 21.922], [3.446, 8.583, 19.725], [4.977, 1.976, 18.677], [1.378, 3.406, 23.314], [1.376, 4.662, 21.733], [3.944, 1.055, 15.91], [0.821, 10.227, 16.368], [2.276, 10.212, 15.229], [4.888, 3.126, 16.335], [9.639, 3.099, 16.79], [9.314, 0.442, 13.857], [1.176, 10.296, 18.17], [7.051, 8.215, 14.238], [8.263, 9.358, 14.998], [7.988, 9.065, 17.81], [2.406, 2.852, 11.628], [2.026, 6.53, 15.079], [5.336, 8.665, 14.882], [5.077, 5.676, 14.849], [3.904, 7.194, 14.073], [8.851, 8.152, 16.397], [6.201, 0.65, 16.267], [3.786, 0.797, 13.194], [0.201, 8.447, 16.203], [2.186, 10.301, 13.394]]}, "structure_after_r2SCAN": {"cell_angstrom": [10.5, 10.5, 29.0], "elements": "O O Si O O O O O O Si Si O Si Si Si O O O Si O O O Si O O O Si Si O O Si O O O Si O Si O O Si O O O O O Si O Si O Si Si O O Si Si Si O O O O O Si O O O O Si Si O O O O Hf Hf O Hf O O Hf O Hf O O Hf Hf O Hf O Hf O O O O O O Hf O O O O O Hf O Hf O O Hf Hf O O Hf O O O O O O O O O Hf O O O O Hf O O Hf Hf Hf O O Hf O Hf Hf O O O O O Hf O Gd Ga O O Gd Gd O Ga O O O O O O Gd Ga O O O Ga", "tags": "10000100011111010100010000011110100100011101110110011100100100010010101011121212111122212122221111112211112121212221212212112212111122222222112211111111111111111111", "positions_angstrom": [[5.254, 4.581, 10.211], [2.27, 1.735, 8.446], [4.449, 5.534, 6.248], [8.019, 7.15, 5.256], [8.524, 3.012, 6.48], [10.19, 5.086, 10.531], [5.318, 6.712, 5.507], [0.569, 9.319, 8.696], [6.514, 10.289, 7.746], [2.949, 0.76, 9.579], [0.601, 8.222, 12.166], [5.938, 8.416, 9.805], [0.886, 5.855, 14.046], [1.204, 1.844, 11.515], [6.81, 8.898, 8.563], [8.303, 2.464, 13.315], [5.598, 1.404, 5.883], [8.327, 9.068, 9.181], [6.651, 0.181, 6.148], [6.735, 7.722, 7.453], [9.37, 0.597, 7.899], [7.332, 8.175, 12.253], [8.494, 4.187, 7.593], [1.124, 5.967, 8.371], [9.398, 8.479, 6.946], [2.342, 7.92, 7.224], [1.857, 1.486, 6.858], [9.531, 3.627, 10.236], [4.32, 1.119, 10.349], [0.152, 6.95, 13.118], [7.285, 2.976, 12.208], [7.057, 4.287, 8.293], [6.49, 4.392, 12.505], [2.818, 5.676, 6.154], [5.484, 4.293, 8.638], [3.926, 4.77, 12.49], [4.62, 2.615, 6.381], [8.17, 0.663, 5.711], [8.886, 5.684, 7.176], [5.98, 8.282, 11.405], [0.997, 1.305, 13.018], [5.178, 9.619, 11.899], [1.88, 10.378, 6.626], [2.165, 8.691, 12.609], [10.366, 2.389, 10.848], [0.889, 6.071, 10.0], [4.791, 5.529, 7.843], [2.467, 4.481, 11.9], [10.166, 9.479, 12.413], [1.972, 9.331, 7.859], [1.638, 6.504, 6.905], [8.049, 3.376, 10.807], [1.417, 4.649, 13.11], [5.299, 5.168, 11.738], [9.27, 1.555, 6.576], [6.573, 7.714, 5.834], [0.647, 7.535, 10.653], [0.367, 1.914, 6.299], [4.869, 4.063, 5.648], [6.216, 1.725, 11.97], [4.868, 2.918, 7.982], [9.285, 6.987, 6.294], [3.149, 9.836, 8.851], [5.188, 6.849, 11.782], [9.59, 3.572, 8.621], [6.321, 9.27, 5.361], [4.926, 0.757, 11.829], [9.541, 9.507, 8.202], [1.819, 0.566, 10.732], [3.066, 2.214, 6.061], [2.257, 5.504, 10.673], [0.346, 6.641, 5.903], [5.081, 7.23, 19.01], [6.76, 2.444, 17.309], [10.408, 1.177, 19.756], [3.331, 1.154, 21.859], [4.508, 10.268, 17.197], [8.581, 10.246, 21.38], [4.897, 10.663, 19.222], [6.829, 7.841, 23.393], [1.591, 2.042, 18.82], [0.073, 5.282, 15.318], [10.32, 6.208, 19.814], [6.218, 9.364, 16.708], [10.33, 6.402, 21.87], [3.327, 5.028, 23.344], [8.584, 3.737, 22.966], [3.047, 0.891, 19.761], [5.082, 8.989, 22.964], [6.889, 0.904, 19.663], [1.582, 7.518, 21.578], [5.079, 2.272, 21.573], [5.081, 7.52, 21.575], [3.328, 10.278, 23.327], [9.986, 9.01, 19.517], [8.738, 10.73, 19.138], [8.608, 1.752, 17.762], [10.36, 1.229, 15.6], [5.265, 5.294, 18.001], [6.06, 9.082, 18.787], [10.329, 7.84, 23.393], [3.331, 6.401, 21.87], [2.786, 3.594, 19.375], [1.635, 5.321, 19.309], [7.699, 6.988, 15.384], [0.414, 3.677, 18.374], [6.83, 6.404, 21.867], [3.875, 3.875, 17.701], [10.334, 2.587, 23.387], [2.328, 5.301, 17.321], [8.581, 8.992, 22.965], [9.564, 6.788, 17.359], [8.586, 4.996, 21.387], [1.585, 2.272, 21.568], [1.576, 10.244, 21.38], [6.976, 6.775, 19.671], [6.833, 10.284, 23.336], [3.366, 6.27, 19.784], [5.086, 10.245, 21.381], [10.335, 5.03, 23.344], [1.706, 9.27, 19.451], [3.331, 2.584, 23.393], [5.522, 7.443, 16.984], [1.535, 7.554, 18.37], [5.076, 4.994, 21.388], [5.08, 3.737, 22.968], [7.702, 4.114, 16.58], [6.831, 5.031, 23.338], [6.22, 5.589, 16.168], [8.878, 7.388, 19.183], [1.03, 6.78, 16.66], [2.597, 2.325, 16.998], [8.579, 7.521, 21.576], [10.333, 1.153, 21.86], [6.831, 2.59, 23.389], [1.581, 8.988, 22.965], [6.831, 1.155, 21.862], [3.333, 7.838, 23.396], [10.33, 10.282, 23.335], [8.582, 2.272, 21.574], [3.648, 8.864, 19.417], [5.047, 2.197, 18.321], [1.583, 3.736, 22.966], [1.581, 4.992, 21.385], [4.165, 1.33, 15.682], [0.995, 10.379, 16.152], [2.508, 10.282, 15.074], [5.156, 3.508, 16.092], [9.822, 3.334, 16.526], [9.331, 0.57, 13.768], [1.382, 10.532, 17.926], [7.165, 8.205, 14.073], [8.242, 9.475, 14.908], [8.225, 9.193, 17.628], [2.349, 2.974, 11.38], [2.098, 6.67, 14.827], [5.54, 8.934, 14.728], [5.224, 6.008, 14.573], [3.965, 7.575, 14.009], [8.998, 8.223, 16.166], [6.444, 0.956, 16.09], [3.885, 0.959, 13.065], [0.333, 8.624, 15.903], [2.284, 10.448, 13.264]]}, "run_times": ["melt and quench of 2 cells with the learned potential PET-MAD, 64 runs (164 atoms): 2,057 to 6,006 s each on 4 vCPUs (AMD EPYC, Intel Xeon).", "r²SCAN relaxation in VASP, 128 runs (164 atoms): 803 to 10,857 s each on 16 vCPUs (AMD EPYC, Intel Xeon).", "HSE06 single point in VASP, 4 runs (164 atoms): 1,574 to 2,315 s each on 16 vCPUs (AMD EPYC, Intel Xeon)."]}